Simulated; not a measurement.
{"formula": "Fe4Ni3Si", "space_group": "Immm", "property": "magnetic moments under pressure", "method": {"name": "r²SCAN, from cells of slightly less and more volume with the shape and atoms relaxed, at 0 K", "program": "dft", "known_error": "In our tests of r²SCAN on three strongly magnetic metals, the net moment's fall with pressure was within 12% of the measured one in two of them, but three times too small in YFe₂, and in 29 crystals whose d ln m/d ln V was 1 or more, another meta-GGA found no magnetic order in half, and typically differed by a factor of two in the rest."}, "notes": ["The remaining notes are on the crystal's structure and ground state.", "r²SCAN puts the magnetic metals Cr, Fe and Co too low in energy beside many of their compounds, so one that has been made can seem unstable, most of all where that element is among its competing phases.", "r²SCAN can give a metal moments that are too large, or that the real one lacks, and can choose the wrong order."], "structure": {"cell": {"a": 3.69, "b": 3.318, "c": 14.836}, "sites": [["Fe", "4i", 0, 0, 0.2495], ["Fe", "4j", 0.5, 0, 0.3762], ["Ni", "2a", 0, 0, 0], ["Ni", "4j", 0.5, 0, 0.1178], ["Si", "2c", 0.5, 0.5, 0]], "relaxed_in": "r²SCAN", "starting_structure": "a calculated one from the Alexandria database"}, "values": {"log_moment_slope_with_log_volume": 0.62, "hydrostatic_bulk_modulus_GPa": 185}, "ground_state": {"method": "r²SCAN", "program": "dft", "energy_above_hull_meV_per_atom": 74, "magnetic_order": "ferromagnetic"}, "notes_on_the_results": {"notes": ["With 2% less and more volume (steps of 0.02 in ln V), and the shape and atoms relaxed, in the same magnetic order, the pressure changes by +3.87 and −3.54 GPa, which is a bulk modulus of 185 GPa. Each 1% of volume changes a by 0.34%, b by 0.19% and c by 0.47%.", "The integral of the spin density's size, which is 1.84 μB per atom, changes by −1.27% when squeezed and by +1.22% when stretched, so d ln m/d ln V is 0.62. The net moment changes by −0.162 and +0.156 μB per formula unit."]}, "run_times": {"this_property": ["r²SCAN relaxation in a fixed cell, 8 runs (8 atoms, 1,125 k-points, spin-polarised): from 15 s (1 step) to 55 s (3 steps) on 16 vCPUs, summing to 4.2 min."]}}